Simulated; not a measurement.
{"subject": "Diffusion of one Al adatom at an A step (with a square microfacet), with Ta in every second site of its edge, of Al(111)", "series": ["Al adatoms at an A step (with a square microfacet) of Al(111), with a solute in its edge, in which the solute changes"], "substrate": "The cell has Al₇₈Ta₂ and one adatom, in 11.28 × 11.63 Å at 90°, and is 24.7 Å high. It was cut from the fcc crystal (a = 3.990 Å in r²SCAN+rVV10), with close-packed rows along x, and its lowest 40 atoms are held. The slab is the vicinal (3 2 2) face, whose straight steps have no kinks and lie only four or five rows apart. The added element's arrangement is a chosen model, and wasn't compared with others, such as mixed, clustered or misfitted ones. The clean slab was relaxed in each semilocal method, also from one random shake, which found nothing lower by over 0.02 eV. No other reconstruction was tried, whatever the real face does.", "method": {"r²SCAN+rVV10": "Plane-wave PAW in the DFT code, with a cutoff of 450 eV (the middle of a smooth one), 3 × 3 k-points centred on Γ, Gaussian smearing of 0.15 eV extrapolated to zero, and a dipole correction. Spin is collinear, with a free moment. Each site and saddle is converged to 0.03 eV/Å on DFT's own forces, and each saddle's DFT curvature along its path is negative or nearly zero, unless a doubt says otherwise. Forces had an SCF tolerance of 1e-6 eV an atom, which is looser than the default. Each energy had the default, and the program's search for lower electronic states.", "PBEsol": "Converged in the same way at its own lattice constant (+0.6%), with a cutoff of 420 eV. r²SCAN+rVV10's points didn't give its barriers, so it had a search of its own, from those paths.", "RPBE": "Converged in the same way at its own lattice constant (+1.9%), with a cutoff of 420 eV. r²SCAN+rVV10's points didn't give its barriers, so it had a search of its own, from those paths.", "search": "The learned potential PET-MAD-S v1.6.0, corrected to this case's 91 r²SCAN+rVV10 points, proposed the structures. From 24 unlike places it found 7 sites and traced 8 paths between sites, and 6 exchanges with one surface atom, of which DFT followed the lowest if it came within about 0.6 eV of the hops. Every energy here is DFT's, but which sites a saddle joins, and the stability of each point in other directions, rest on that corrected potential.", "left_out": "The energies have no zero-point or thermal part, and no spin–orbit coupling. The cell is neutral, and the surface has no defects but those named."}, "known_errors": ["Against 5 measured barriers along steps, r²SCAN+rVV10's median error is 35% (0.27 eV), and against 10 measured Ehrlich–Schwoebel barriers it is 0.15 eV (120% of their mean size), with 0.68 eV the worst. PBEsol's are 39% and 136%, and RPBE's 30% and 98%. Always guessing the median measured value would err by 18% and 0.05 eV (44%), so both miss our marks. It was noticed afterwards that one measured descent probably counts from a trap at the step's brink. Counted so, r²SCAN+rVV10's median error falls to 0.10 eV (85%), which still misses. Real steps have kinks, at which descent can be easier. On flat faces, mostly of metals, r²SCAN+rVV10's barriers have a median error of 26% against 87 measurements, which misses our mark of 20%.", "Against 26 measured adsorption energies of metal atoms, nearly all on metals, r²SCAN+rVV10's median error is 26% (0.53 eV; always guessing the measured median gives 15%), and it binds too strongly in 21. That misses our mark of 10%.", "A harder search from other starts, begun on another potential, was made for 7 random cases of this sort (1 slower one had not ended, and may do worse). It changed none of 27 barriers by over 0.03 eV, and 1 more had a value in only one of the searches. Rearranged structures are only met by chance, and it met one over 0.1 eV below the usual search's lowest in none of those cases.", "In 4 random cases at steps, one more layer with a finer k-mesh and more vacuum changed barriers by a mean of 0.02 eV (4% of their mean size) and at most 0.05 eV, and adsorption energies by a mean of 0.01 eV (1% or less of their mean size) and at most 0.01 eV. It changed one case's Ehrlich–Schwoebel barriers by more, from +0.09 to -0.06 eV by a hop, and from -0.07 to -0.16 by exchange. Wider terraces weren't tried. "], "meanings": "An adsorption energy is from the clean slab and the free atom, and is negative where the atom binds. The terrace's hop runs along the step, between the first and second rows behind the edge's own. A barrier for descending counts from the lowest site at the brink, or from the terrace's if the brink has none. An Ehrlich–Schwoebel barrier is the descent's saddle less that of the terrace's hop. In an exchange the adatom takes the place of an atom of the edge, and pushes it out to the step's foot. Exchange on the terrace and along the foot isn't covered, though on some (100) faces it is the terrace's easier move.", "doubts": ["Some of these results are doubtful; see the notes after them."], "energies_eV": {"barrier for hopping along the step's foot": {"r²SCAN+rVV10": 0.944}, "adsorption energy at the step's foot": {"r²SCAN+rVV10": -4.069}, "adsorption energy in the rearranged structure": {"r²SCAN+rVV10": -4.328}}, "not_found": ["r²SCAN+rVV10 has no barrier for hopping on the terrace, as its search found no stable site or no path for that.", "PBEsol has no barrier for hopping on the terrace, as its search found no stable site or no path for that.", "RPBE has no barrier for hopping on the terrace, as its search found no stable site or no path for that.", "PBEsol has no barrier for hopping along the step's foot, as its search found no stable site or no path for that.", "RPBE has no barrier for hopping along the step's foot, as its search found no stable site or no path for that.", "PBEsol has no barrier for descending by a hop, as its search found no stable site or no path for that.", "RPBE has no barrier for descending by a hop, as its search found no stable site or no path for that.", "The barrier for descending by a hop isn't given in r²SCAN+rVV10, as r²SCAN+rVV10's lowest route slides a whole endless row of the surface, which only so small a cell allows. That route's top lies 0.20 eV above the site.", "r²SCAN+rVV10 has no barrier for descending by exchange, as it didn't converge on a saddle at the top of the path."], "rates_per_second": {"about": "At 25, 100, 250 and 400 °C, for crossing one copy of that saddle from the site that its barrier counts from, by transition-state theory with no tunnelling or recrossing. Every method takes r²SCAN+rVV10's prefactors, which treat the adatom alone, on a held slab, as a quantum harmonic oscillator. The prefactors haven't been checked against measurements, and an error of 0.1 eV in a barrier changes a rate 49-fold at 25 °C and 5.6-fold at 400 °C.", "hopping along the step's foot": {"prefactor": "7.3e12, 7.2e12, 7.0e12, 7.0e12 (from vibrations of 4.7, 6.7 and 7.6 THz at the site, and 5.3 and 6.6 THz across the saddle)", "r²SCAN+rVV10": "8.1e-4, 1.3e0, 5.7e3, 6.0e5"}}, "sites_and_saddles_in_r²SCAN+rVV10": {"site at the brink": {"nearest_neighbours_A": "1 Al at 2.59, 1 Al at 2.60, 1 Ta at 2.84", "distance_beyond_the_edge's_row_A": -0.7, "height_over_the_edge's_row_A": 1.56, "most_displaced_atom_of_the_slab": "Al, by 0.96 Å, with its neighbours 2 Al at 2.62, 1 Al at 2.74, 1 Al at 2.77, 1 Al at 2.82, 1 Ta at 2.96 Å", "adatom's_Hirshfeld_moment_muB": 0.0, "change_in_the_work_function_eV": 0.17, "atoms_around_the_adatom_A": "Al 0.00 0.00 0.00; Al 1.00 -1.74 -1.64; Al -0.79 1.20 -2.17; Ta -1.85 -1.24 -1.76; Al 2.05 0.95 -1.75; Al -3.52 1.06 -2.01; Al -0.70 -0.77 -4.07"}, "saddle of the descent by a hop, whose barrier isn't given": {"nearest_neighbours_A": "1 Ta at 2.57", "distance_beyond_the_edge's_row_A": 0.84, "height_over_the_edge's_row_A": 1.79, "most_displaced_atom_of_the_slab": "Al, by 1.99 Å, with its neighbours 1 Al at 2.60, 1 Ta at 2.69 Å", "adatom's_Hirshfeld_moment_muB": 0.42, "cell's_moment_muB": 0.64, "change_in_the_work_function_eV": 0.07, "adatom's_rough_share_of_the_motion_along_the_path": 0.95, "atoms_around_the_adatom_A": "Al 0.00 0.00 0.00; Ta -0.99 0.23 -2.37; Al 1.88 0.15 -2.04; Al 0.53 2.56 -2.50; Al 0.15 -1.91 -3.53; Al -2.26 2.58 -2.52"}, "site at the step's foot": {"nearest_neighbours_A": "1 Al at 2.66, 1 Ta at 2.70", "distance_beyond_the_edge's_row_A": 2.39, "height_over_the_edge's_row_A": -0.23, "most_displaced_atom_of_the_slab": "Al, by 0.22 Å", "adatom's_Hirshfeld_moment_muB": 0.0, "change_in_the_work_function_eV": 0.09, "atoms_around_the_adatom_A": "Al 0.00 0.00 0.00; Al -1.30 0.16 -2.31; Ta -1.31 2.28 -0.59; Al 0.23 -2.18 -1.59; Al 1.75 0.18 -2.12; Al 1.56 2.29 -0.30; Al 0.17 2.56 -2.81; Al -2.64 -2.24 -1.80"}, "saddle along the step's foot": {"nearest_neighbours_A": "1 Al at 2.58, 1 Al at 2.70, 2 Al at 2.83", "distance_beyond_the_edge's_row_A": 2.8, "height_over_the_edge's_row_A": -0.34, "most_displaced_atom_of_the_slab": "Al, by 0.52 Å", "adatom's_Hirshfeld_moment_muB": 0.0, "change_in_the_work_function_eV": 0.03, "adatom's_rough_share_of_the_motion_along_the_path": 0.9, "atoms_around_the_adatom_A": "Al 0.00 0.00 0.00; Al 0.00 0.66 -2.50; Al 0.00 2.69 -0.31; Al -1.39 -1.81 -1.67; Al 1.40 -1.81 -1.67; Al -2.82 0.53 -2.16; Al 2.83 0.53 -2.16; Ta 2.84 2.72 -0.56; Ta -2.84 2.72 -0.56"}, "rearranged structure": {"nearest_neighbours_A": "1 Al at 2.67, 1 Al at 2.70, 1 Ta at 2.72", "distance_beyond_the_edge's_row_A": 2.36, "height_over_the_edge's_row_A": -0.33, "most_displaced_atom_of_the_slab": "Al, by 2.34 Å, with its neighbours 1 Al at 2.66, 1 Al at 2.70, 1 Ta at 2.72 Å", "adatom's_Hirshfeld_moment_muB": 0.0, "change_in_the_work_function_eV": 0.17, "atoms_around_the_adatom_A": "Al 0.00 0.00 0.00; Al -1.52 0.09 -2.19; Al 1.37 2.31 -0.28; Ta -1.45 2.24 -0.53; Al 2.73 0.00 0.00; Al -0.03 -2.26 -1.58; Al -0.03 2.52 -2.75; Al 2.77 -2.25 -1.58; Al -2.89 -2.29 -1.70"}}, "clean_surface": {"work_function_eV": {"r²SCAN+rVV10": 4.11, "PBEsol": 4.09, "RPBE": 3.93}}, "free_atom": {"moment_muB": {"r²SCAN+rVV10": 1.0, "PBEsol": 1.0, "RPBE": 1.0}}, "notes_on_the_results": {"doubts": ["r²SCAN+rVV10 converged on a lower saddle than the one given, which the search's last paths don't include, so it may have missed a lower route.", "r²SCAN+rVV10 converged on a lower minimum than the one given, which the search's last paths don't include, so it may have missed a lower site.", "The search met a structure in which the atom has gone beneath the surface, or displaced or reacted with its atoms, and which is 0.26 eV lower in r²SCAN+rVV10. So any barriers are those of a metastable adatom, and the barrier to that structure, which wasn't calculated, may be lower.", "At the site at the brink an atom far from the adatom has moved by 0.9 Å, so its energy probably depends on the cell's size.", "At the saddle of the descent by a hop an atom far from the adatom has moved by 0.4 Å, so its energy probably depends on the cell's size."]}, "run_times": ["r²SCAN+rVV10 relaxation of a bulk metal in the DFT code (1 atoms): 7 s on 8 vCPUs (AMD EPYC).", "r²SCAN+rVV10 relaxation of a clean slab (80 atoms): 227 s on 16 vCPUs (AMD EPYC).", "search for sites and paths on the learned potential PET-MAD-S v1.6.0 (81 atoms): 2,552 s on 8 vCPUs (AMD EPYC).", "r²SCAN+rVV10 single points that steer the search in the DFT code, 10 runs (81 atoms): 10 to 20 s each on one H100.", "search for sites and paths on the learned potential PET-MAD-S v1.6.0, corrected to the DFT points so far, 9 runs (81 atoms): 82 to 1,883 s each on 8 vCPUs (AMD EPYC, Intel Xeon).", "search for sites and paths on the learned potential PET-MAD-S v1.6.0, corrected to the DFT points so far, 3 runs (81 atoms): 712 to 1,124 s each on 16 vCPUs (AMD EPYC, Intel Xeon).", "r²SCAN+rVV10 points that settle a minimum, and its search for lower states, in the DFT code, 5 runs (81 atoms): 32 to 80 s each on one H100.", "r²SCAN+rVV10 points that settle a saddle, and its search for lower states, in the DFT code, 8 runs (81 atoms): 40 to 139 s each on one H100.", "r²SCAN+rVV10 single point of a clean slab, with the search for lower states, in the DFT code (80 atoms): 23 s on one H100.", "r²SCAN+rVV10 states of a free atom in the DFT code (1 atoms): 222 s on 8 vCPUs (AMD EPYC).", "r²SCAN+rVV10 single points for the adatom's vibrations in the DFT code, 4 runs (81 atoms): 17 to 25 s each on one H100.", "PBEsol relaxation of a bulk metal in the DFT code (1 atoms): 5 s on 8 vCPUs (AMD EPYC).", "PBEsol relaxation of a clean slab, 2 runs (80 atoms): 10 to 18 s each on one H100.", "PBEsol single point of a clean slab, with the search for lower states, in the DFT code (80 atoms): 15 s on one H100.", "PBEsol states of a free atom in the DFT code (1 atoms): 65 s on 8 vCPUs (AMD EPYC).", "PBEsol points that settle a saddle, and its search for lower states, in the DFT code, 3 runs (81 atoms): 27 to 64 s each on one H100.", "PBEsol points that settle a minimum, and its search for lower states, in the DFT code, 4 runs (81 atoms): 24 to 70 s each on one H100.", "PBEsol single points that steer the search in the DFT code (81 atoms): 20 s on one H100.", "RPBE relaxation of a bulk metal in the DFT code (1 atoms): 6 s on 8 vCPUs (AMD EPYC).", "RPBE relaxation of a clean slab, 2 runs (80 atoms): 11 to 29 s each on one H100.", "RPBE single point of a clean slab, with the search for lower states, in the DFT code (80 atoms): 21 s on one H100.", "RPBE states of a free atom in the DFT code (1 atoms): 41 s on 8 vCPUs (AMD EPYC).", "RPBE points that settle a saddle, and its search for lower states, in the DFT code, 3 runs (81 atoms): 31 to 60 s each on one H100.", "RPBE points that settle a minimum, and its search for lower states, in the DFT code, 3 runs (81 atoms): 40 to 62 s each on one H100.", "RPBE single points that steer the search in the DFT code, 3 runs (81 atoms): 10 to 12 s each on one H100."]}